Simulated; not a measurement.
{"formula": "Ca2Zn3Al6", "space_group": "P-62m", "property": "plasma frequency and Fermi velocity", "method": {"name": "r²SCAN", "program": "The DFT code and BoltzTraP2 26.3.1", "known_error": "In our tests on 28 metals, its plasma frequencies missed the measured ones by 13% in the median and were mostly too high, most of all in the magnets Fe and FeSn, at 1.7 and 2.6 times the measured."}, "notes": ["BoltzTraP2 interpolated the bands from 108 irreducible k-points. The sums over the Fermi surface are at 300 K, without spin–orbit coupling. The plasma frequency is Drude's, unscreened. All electrons are taken to have one mean free path λ, which isn't calculated. Correlations that make electrons heavier are left out."], "values": {"plasma_frequency_eV": 3.77, "rms_fermi_velocity_1e5_m_per_s": 5.96, "resistivity_times_mean_free_path_1e-16_ohm_m2": 22.3, "lowest_plasma_frequency_eV": 3.35, "highest_plasma_frequency_eV": 4.51, "resistivity_times_mean_free_path_along_best_axis_1e-16_ohm_m2": 15.3, "resistivity_times_mean_free_path_along_worst_axis_1e-16_ohm_m2": 28.9}, "structure": {"cell": {"a": 7.712, "c": 4.19}, "sites": [["Ca", "2c", "1/3", "2/3", 0], ["Zn", "3g", 0.375, 0, 0.5], ["Al", "3f", 0.1961, 0, 0], ["Al", "3g", 0.7044, 0, 0.5]], "relaxed_in": "r²SCAN", "starting_structure": "a calculated one from the Alexandria database"}, "ground_state": {"method": "r²SCAN", "program": "dft", "energy_above_hull_meV_per_atom": 25, "magnetic_order": "none"}, "notes_on_the_results": {"notes": ["The plasma frequency is 3.35 eV in the ab plane and 4.51 along c, with a root mean square of 3.77. On their own k-mesh, these sums have 0.30 states per eV and atom at the Fermi level.", "The resistivity times λ is 28.9 × 10⁻¹⁶ Ω m² in the ab plane and 15.3 along c, with a harmonic mean of 22.3."]}, "run_times": {"this_property": ["r²SCAN single point with band energies (11 atoms, 250 k-points, bands at 42 k-points): 21 s on 4 vCPUs (AMD EPYC).", "r²SCAN single point with band energies, 2 runs (11 atoms, 250 k-points): 10 s (bands at 108 k-points) and 14 s (bands at 320 k-points) on 16 vCPUs (AMD EPYC).", "BoltzTraP2, band interpolation and Boltzmann transport, 2 runs (11 atoms, 6 bands): 8 s (42 irreducible k-points) and 9 s (108 irreducible k-points) on 4 vCPUs (AMD EPYC).", "Together these used 8.9 vCPU-minutes."]}}